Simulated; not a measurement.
{"formula": "GdRu2SiP", "space_group": "I4mm", "property": "Mössbauer parameters", "of": {"nucleus": "99Ru"}, "method": {"name": "r²SCAN", "program": "dft", "known_error": "In our tests its isomer shifts missed 11 measured ones by 0.06 mm/s on average, of a range of 1.9."}, "notes": ["The parameters are for atoms at rest. Velocities are for the γ ray of 89.4 keV. The coupling is eQVzz, for the excited level's tabulated quadrupole moment Q of +231 mb (Stone, IAEA, INDC(NDS)-0833, 2021).", "The hyperfine field rests on the calculated magnetic order, leaves out its orbital and dipolar parts, which can be as large, and isn't given as a value. In our tests on two oxides, with parallel spins, it was 0.9 and 2.9 times the measured one.", "The isomer shift is against Ru metal, from the density at the nucleus by a straight line that is fitted to the measured shifts of 11 sites. Four of those are complex ions, which we calculated in salts of our own choice. We haven't compared this nucleus's calculated couplings with measured ones.", "Spin–orbit coupling is left out, which can move the gradients at and beside Gd. In our tests it moved some heavy elements' by next to nothing, and Bi's in Bi₂Se₃ by over half.", "The gradients are those of the magnetic state, whose order, uneven filling of the orbitals or slight distortion can give a site a gradient or an asymmetry that the structure's symmetry forbids.", "The remaining notes are on the crystal's structure and ground state.", "r²SCAN can choose the wrong magnetic order in a metal."], "values": {"sites": {"Ru": {"isomer_shift_mm_per_s": -0.35, "quadrupole_coupling_mm_per_s": 0.2, "Vzz_1e21_V_per_m2": 2.64, "asymmetry": 0.48, "Vzz_axis": "along c", "contact_hyperfine_field_T": null}}}, "structure": {"cell": {"a": 4.104, "c": 9.613}, "sites": [["Gd", "2a", 0, 0, 0], ["Ru", "4b", 0, 0.5, 0.2457], ["Si", "2a", 0, 0, 0.3695], ["P", "2a", 0, 0, 0.6296]], "relaxed_in": "r²SCAN", "starting_structure": "a calculated one from the Open Quantum Materials Database"}, "ground_state": {"method": "r²SCAN", "program": "dft", "energy_above_hull_meV_per_atom": 0, "magnetic_order": "antiferromagnetic"}, "notes_on_the_results": {"notes": ["At Ru the calculation gives a contact hyperfine field of size 0.1 to 0.6 T.", "By Löwdin's projections, Ru's d orbitals hold 7.53 electrons, and dxy + dx²−y² − (dxz + dyz)/2 − dz² is −0.17, with z along the axis of Vzz. These counts move charge from anions to cations, so they compare only between sites with like neighbours, and to about 0.03 electron. A positive imbalance makes Vzz more positive, but uneven p orbitals, which aren't counted, often outweigh it."]}, "run_times": {"this_property": ["r²SCAN single point with electric field gradients, 2 runs (10 atoms, spin-polarised): 98 s (1,152 k-points) and 3.1 min (2,800 k-points) on 16 vCPUs (AMD EPYC).", "r²SCAN single point (10 atoms, 576 k-points, spin-polarised): 56 s on 16 vCPUs (AMD EPYC).", "Together these used 91 vCPU-minutes."]}}